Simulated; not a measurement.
{"formula": "Al4(P2S6)3", "space_group": "C2", "property": "surface energy and band edges", "of": {"face": "(0 0 1)", "termination": "9 S, with 3 P at 0.48 Å beneath it as cut"}, "method": {"name": "r²SCAN+rVV10 on a slab, with HSE06 for the band edges that are marked so", "program": "dft", "known_error": "In our tests on ten faces, ionisation energies were on average 0.4 eV off in HSE06 and 0.8 in r²SCAN, and up to 1.1 and 1.7 too low (MgO), and seven faces' affinities 0.3 and 0.4 eV off on average, and up to 0.9 and 1.2; the surface energy is untested."}, "notes": ["Layers, chains or molecules can stay where the learned potential left them, with forces under the limit, so the outer atoms' moves are unsure.", "The cut breaks no bond between nearest neighbours.", "The slab is bare and stoichiometric. A learned potential (PET-OMat) chose its cut and starting positions, from which r²SCAN+rVV10 relaxed it, with its middle held. A reconstruction may have been missed.", "The remaining notes are on the crystal's structure and ground state.", "The gap in r²SCAN+rVV10 is typically 20 to 30% too narrow, by our tests."], "values": {"surface_energy_J_per_m2": 0.14, "cleavage_energy_meV_per_A2": 17.5, "ionisation_energy_eV": 6.47, "electron_affinity_eV": 3.92, "ionisation_energy_hse06_eV": 6.87, "electron_affinity_hse06_eV": 3.66, "gap_at_face_eV": 2.55, "tensile_surface_stress_averaged_over_directions_N_per_m": -0.1, "outer_atoms_move_out_from_slab_middle_A": {"S": 0.01}}, "structure": {"cell": {"a": 17.579, "b": 10.152, "c": 6.72, "beta": 106.93}, "sites": [["Al", "2a", 0, 0, 0], ["Al", "2a", 0, 0.3489, 0], ["Al", "4c", 0.1741, 0.5222, 0.0011], ["P", "4c", 0.015, 0.6827, 0.1686], ["P", "4c", 0.1462, 0.1757, 0.8327], ["P", "4c", 0.1881, 0.1874, 0.1693], ["S", "4c", 0.08, 0.8466, 0.2535], ["S", "4c", 0.0773, 0.0158, 0.7556], ["S", "4c", 0.0784, 0.1773, 0.2327], ["S", "4c", 0.0853, 0.5127, 0.2326], ["S", "4c", 0.087, 0.6712, 0.7557], ["S", "4c", 0.0859, 0.3555, 0.7675], ["S", "4c", 0.246, 0.3584, 0.2469], ["S", "4c", 0.2467, 0.1782, 0.7478], ["S", "4c", 0.2485, 0.5214, 0.7483]], "relaxed_in": "r²SCAN+rVV10", "starting_structure": "a calculated one from the Materials Project", "slab": {"atoms": 84, "thickness_A": 19.3, "surface_cell": {"a": 10.15, "b": 10.15, "gamma": 120.0}}}, "ground_state": {"method": "r²SCAN+rVV10", "program": "dft", "energy_above_hull_meV_per_atom": 0, "magnetic_order": "none"}, "run_times": {"this_property": ["The learned potential PET-OMat, first guess at the structure, which DFT may not use (28 atoms): 14 s on 4 vCPUs (Intel Xeon).", "The learned potential PET-OMat, screening and relaxations of candidate slabs, 3 runs: from 2.5 min (at most 128 atoms, 1 face) to 6.5 min (at most 128 atoms, 13 faces) on 16 vCPUs (Intel Xeon), summing to 15 min.", "r²SCAN+rVV10 relaxation in a fixed cell, 4 runs (4 k-points, cell with vacuum): from 20 s (56 atoms, 6 steps) to 83 s (140 atoms, 6 steps) on 16 vCPUs (AMD EPYC), summing to 2.9 min.", "r²SCAN+rVV10 single point, 7 runs: from 10 s (28 atoms, 24 k-points) to 44 s (140 atoms, 4 k-points, cell with vacuum) on 16 vCPUs (AMD EPYC), summing to 2.4 min.", "r²SCAN+rVV10 single point (28 atoms, 16 k-points): 15 s on 4 vCPUs (AMD EPYC).", "r²SCAN+rVV10 single point with band energies, 3 runs: from 10 s (28 atoms, 30 k-points, bands at 1 k-point) to 2.4 min (140 atoms, 4 k-points, bands at 10 k-points, cell with vacuum) on 16 vCPUs (AMD EPYC), summing to 3.4 min.", "r²SCAN+rVV10 single point with band energies (28 atoms, 12 k-points, bands at 1 k-point): 15 s on 4 vCPUs (AMD EPYC).", "HSE06 single point with band energies (28 atoms, 30 k-points, bands at 3 k-points): 42 s on 32 vCPUs (AMD EPYC).", "HSE06 single point, 2 runs (cell with vacuum): 53 s (56 atoms, 4 k-points) and 94 s (84 atoms, 2 k-points) on 16 vCPUs (AMD EPYC).", "Together these used 7.3 vCPU-hours.", "These runs were for 2 cuts of its faces together."]}}